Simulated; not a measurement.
{"formula": "Ca5C2Se", "space_group": "Cm", "property": "electric field gradients and quadrupole couplings", "method": {"name": "r²SCAN", "program": "dft", "known_error": "In our tests on 74 crystals, 83 quadrupole couplings of various elements lay typically 10% from the measured ones, and within 25% four times in five, though small ones can be far off."}, "notes": ["The gradients are for atoms at rest. Vzz is the tensor's principal value of largest size. A coupling is the size of eQVzz/h, for the isotope's tabulated quadrupole moment Q (Stone, IAEA, INDC(NDS)-0833, 2021). A site's number counts its element's sites in the structure's order."], "caution": "Some of these results are doubtful; see the notes after them.", "values": {"sites": {"Ca1": {"Vzz_1e21_V_per_m2": -0.79, "asymmetry": 0.49, "Vzz_axis": "at 90° to its shortest bond (to Ca)", "isotope": "43Ca", "quadrupole_coupling_size_MHz": 0.783, "highest_NQR_line_MHz": 0.164}, "Ca2": {"Vzz_1e21_V_per_m2": -2.59, "asymmetry": 0.31, "Vzz_axis": "at 13° to its shortest bond (to C)", "isotope": "43Ca", "quadrupole_coupling_size_MHz": 2.56, "highest_NQR_line_MHz": 0.542}, "Ca3": {"Vzz_1e21_V_per_m2": -2.12, "asymmetry": 0.02, "Vzz_axis": "towards a neighbouring C", "isotope": "43Ca", "quadrupole_coupling_size_MHz": 2.09, "highest_NQR_line_MHz": 0.449}, "Ca4": {"Vzz_1e21_V_per_m2": -1.58, "asymmetry": 0.17, "Vzz_axis": "at 51° to its shortest bond (to Se)", "isotope": "43Ca", "quadrupole_coupling_size_MHz": 1.56, "highest_NQR_line_MHz": 0.333}, "Ca5": {"Vzz_1e21_V_per_m2": -0.62, "asymmetry": 0.8, "Vzz_axis": "at 90° to its shortest bond (to Ca)", "isotope": "43Ca", "quadrupole_coupling_size_MHz": 0.609, "highest_NQR_line_MHz": 0.122}, "C1": {"Vzz_1e21_V_per_m2": -6.61, "asymmetry": 0.0}, "C2": {"Vzz_1e21_V_per_m2": -6.54, "asymmetry": 0.01}, "Se": {"Vzz_1e21_V_per_m2": 4.09, "asymmetry": 0.74}}}, "structure": {"cell": {"a": 7.167, "b": 3.927, "c": 16.597, "beta": 92.76}, "sites": [["Ca", "2a", 0, 0, 0], ["Ca", "2a", 0.0334, 0, 0.3979], ["Ca", "2a", 0.306, 0, 0.5887], ["Ca", "2a", 0.6681, 0, 0.8013], ["Ca", "2a", 0.706, 0, 0.1972], ["C", "2a", 0.5987, 0, 0.5129], ["C", "2a", 0.7374, 0, 0.4683], ["Se", "2a", 0.9842, 0, 0.7007]], "relaxed_in": "r²SCAN", "starting_structure": "a calculated one from the Open Quantum Materials Database"}, "ground_state": {"method": "r²SCAN", "program": "dft", "energy_above_hull_meV_per_atom": 91, "magnetic_order": "none"}, "notes_on_the_results": {"notes": ["At C1, C2 and Se, a coarser mesh of k-points may change the gradient by up to a quarter, or by 0.04 × 10²¹ V/m² where it is small.", "Where the asymmetry is near 1, Vzz's sign and axis say little.", "The remaining notes are on the crystal's structure and ground state.", "No moments are counted, by the atomic spheres and the net moment, but the run that gives the ground state's energy is spin-polarised, which the real crystal may not be. Its spin density's absolute value adds up to 0.19 μB per atom. Other results here may be for a state without spin."]}, "run_times": {"this_property": ["r²SCAN single point with electric field gradients, 2 runs (8 atoms): 24 s (864 k-points) and 42 s (2,160 k-points) on 16 vCPUs (AMD EPYC)."]}}